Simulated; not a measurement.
{"material": "amorphous PScO₄ on GaN", "family": "amorphous insulators on GaN and silicon carbide", "design": {"channel": "GaN", "host": "P", "guest": "Sc", "share": 0.5, "nitrogen": 0}, "what": "one cell of amorphous PScO₄", "formula": "Sc18O72P18", "method": "Quenched from the melt with the learned potential PET-MAD, which also gave the vibrations, and relaxed with its cell in r²SCAN (our DFT code). The gap with vibrations is from one snapshot, so its difference from the gap at rest is noisy. A gap is at Γ. It passes over one filled level for every 20 anions, and up to as many empty ones that are spread over fewer than ten atoms. The optical permittivity is from r²SCAN in VASP.", "check_against_measurements": {"summary": "Barriers for holes were compared with 18 photoemission values from three groups, mostly of simple oxides on GaN. A change of insulator within one group's values was 0.63 eV off, against 1.03 eV for predicting no change, but among the metal oxides alone it was hardly better than predicting no change. Barriers for electrons failed the same check (1.6 eV off, no better than no change), and oxynitrides, the interface's own dipole and the other properties are unchecked.", "properties": {"barrier for holes": {"bar": "missed, with an error in a change of 0.63 eV, where 0.5 was allowed and predicting no change gives 1.03", "least_change_taken_as_resolved": "0.65 eV"}}, "failed": {"barrier for electrons": "an error in a change of 1.63 eV, against a bar of 0.50 and 1.60 for predicting no change"}}, "known_limit": "Against 12 measured cases on GaN and SiC, ten of this method's conduction edges were within about 0.8 eV, as often high as low. MgO's was about 3 eV too low, and that of an oxide of Al and Ti 1.5 eV too high. So a change in the barrier for electrons between insulators was no better than predicting none.", "caveats": ["By our own rule, a cell is partly crystallised if its cations' strongest Bragg peak is over half a perfect crystal's. Glassy ones have 0.15 to 0.4 of it, and some lie between.", "The hybrid's gaps of these glasses can miss those of real films by about 2 eV either way. Silica's is 9.9 eV against a measured 8.9 (Afanas'ev and Stesmans, 2000), and MgO's barriers on GaN are 2.3 eV for holes and 0.1 for electrons, against a measured 1.2 and 2.8 (Supardan and colleagues, 2019)."], "quench_ps": 14.7, "partly_crystallised": false, "density_g_cm3": 2.666, "optical_permittivity_zz": 2.709, "gap_ev": {"r2scan": 4.814, "hse06": 6.183, "dielectric_dependent_pbe0": 8.325, "dielectric_dependent_pbe0_with_vibrations": 8.085}, "cations": {"P": {"anions_around": 4.0, "median_bond_angstrom": 1.536}, "Sc": {"anions_around": 5.778, "median_bond_angstrom": 2.115}}, "largest_force_left_ev_angstrom": 0.035, "structure_from_learned_potential": {"lattice_angstrom": [[11.639, 0.0, 0.0], [0.0, 11.639, 0.0], [0.0, 0.0, 11.639]], "sites_fractional": [["O", 0.7435, 0.3401, 0.3547], ["O", 0.9134, 0.8778, 0.5572], ["P", 0.4064, 0.8111, 0.9209], ["O", 0.1974, 0.2962, 0.597], ["O", 0.5824, 0.7968, 0.4722], ["O", 0.2377, 0.437, 0.3852], ["O", 0.0613, 0.1913, 0.7821], ["O", 0.7292, 0.3412, 0.1064], ["O", 0.3536, 0.1361, 0.1047], ["Sc", 0.6967, 0.8117, 0.8422], ["O", 0.5765, 0.9034, 0.1327], ["Sc", 0.978, 0.726, 0.4972], ["O", 0.0697, 0.9651, 0.2854], ["O", 0.6586, 0.704, 0.0594], ["O", 0.3391, 0.4467, 0.8739], ["O", 0.0988, 0.5748, 0.4998], ["O", 0.8655, 0.5373, 0.1802], ["O", 0.0532, 0.6128, 0.2512], ["Sc", 0.6948, 0.6954, 0.3581], ["O", 0.8772, 0.2936, 0.9524], ["O", 0.7643, 0.6609, 0.8127], ["O", 0.5602, 0.1443, 0.1477], ["Sc", 0.6252, 0.0321, 0.009], ["P", 0.5914, 0.7286, 0.5821], ["Sc", 0.6985, 0.5307, 0.1173], ["P", 0.7669, 0.1711, 0.658], ["O", 0.9715, 0.443, 0.3507], ["O", 0.8045, 0.0443, 0.629], ["Sc", 0.0393, 0.1321, 0.2519], ["O", 0.2004, 0.0595, 0.6788], ["Sc", 0.9748, 0.345, 0.8146], ["Sc", 0.093, 0.3754, 0.4578], ["Sc", 0.1922, 0.6065, 0.3494], ["P", 0.8884, 0.9399, 0.6679], ["P", 0.4439, 0.1468, 0.21], ["O", 0.3787, 0.4167, 0.5972], ["O", 0.421, 0.2585, 0.2717], ["O", 0.1382, 0.173, 0.1105], ["O", 0.227, 0.5247, 0.035], ["P", 0.571, 0.0683, 0.7741], ["O", 0.9991, 0.9943, 0.7235], ["O", 0.3864, 0.6865, 0.8745], ["Sc", 0.3356, 0.0647, 0.7947], ["P", 0.0831, 0.5605, 0.6356], ["O", 0.5124, 0.5009, 0.0507], ["O", 0.3812, 0.7901, 0.0531], ["O", 0.0009, 0.6613, 0.6574], ["P", 0.2344, 0.4246, 0.9522], ["P", 0.6735, 0.2741, 0.4408], ["O", 0.1989, 0.5739, 0.6954], ["P", 0.4182, 0.6357, 0.3348], ["O", 0.671, 0.0032, 0.8285], ["O", 0.3394, 0.597, 0.2308], ["P", 0.7588, 0.2677, 0.9975], ["O", 0.5195, 0.4848, 0.762], ["O", 0.4875, 0.6474, 0.6149], ["O", 0.3642, 0.2367, 0.7277], ["O", 0.6579, 0.2757, 0.9133], ["Sc", 0.5462, 0.4122, 0.9097], ["Sc", 0.4177, 0.871, 0.214], ["O", 0.422, 0.0364, 0.275], ["O", 0.2223, 0.9718, 0.4354], ["O", 0.6315, 0.1659, 0.3828], ["O", 0.6842, 0.6344, 0.547], ["O", 0.3658, 0.2241, 0.5077], ["O", 0.1114, 0.7879, 0.4053], ["Sc", 0.3965, 0.3747, 0.4029], ["P", 0.9399, 0.5539, 0.2847], ["O", 0.6364, 0.1646, 0.6963], ["O", 0.0306, 0.4397, 0.6455], ["O", 0.6209, 0.7999, 0.6861], ["O", 0.4956, 0.7301, 0.2829], ["O", 0.7628, 0.2368, 0.5424], ["Sc", 0.7317, 0.2073, 0.2304], ["O", 0.3274, 0.9009, 0.8692], ["P", 0.1638, 0.8958, 0.345], ["P", 0.7802, 0.5318, 0.8216], ["O", 0.7046, 0.4952, 0.9265], ["P", 0.3285, 0.2949, 0.6177], ["O", 0.9047, 0.5, 0.8424], ["P", 0.2451, 0.1872, 0.0415], ["O", 0.2525, 0.8514, 0.258], ["O", 0.8394, 0.8721, 0.7626], ["O", 0.879, 0.6407, 0.3758], ["O", 0.7387, 0.4683, 0.7122], ["Sc", 0.3712, 0.5665, 0.7321], ["O", 0.1215, 0.2209, 0.3755], ["O", 0.6581, 0.5709, 0.2685], ["Sc", 0.6001, 0.4903, 0.6133], ["O", 0.5822, 0.3473, 0.5018], ["O", 0.7441, 0.8924, 0.0167], ["O", 0.3327, 0.6838, 0.4211], ["O", 0.4771, 0.5298, 0.385], ["O", 0.5308, 0.8492, 0.9082], ["O", 0.2454, 0.1306, 0.9265], ["O", 0.7556, 0.1415, 0.0461], ["P", 0.6846, 0.8205, 0.1137], ["O", 0.4821, 0.0161, 0.6969], ["O", 0.8445, 0.2299, 0.737], ["P", 0.0749, 0.1043, 0.6897], ["O", 0.5035, 0.112, 0.8807], ["O", 0.1256, 0.3903, 0.8942], ["O", 0.0386, 0.1343, 0.5682], ["Sc", 0.2038, 0.1306, 0.4929], ["O", 0.8807, 0.152, 0.2544], ["O", 0.2784, 0.3183, 0.0319], ["Sc", 0.381, 0.6021, 0.0564], ["O", 0.7437, 0.8104, 0.2292]]}, "structure_after_r2scan": {"lattice_angstrom": [[11.775, 0.102, -0.06], [0.102, 11.487, -0.038], [-0.06, -0.038, 11.599]], "sites_fractional": [["O", 0.7341, 0.3403, 0.3543], ["O", 0.9109, 0.8776, 0.5545], ["P", 0.4108, 0.8122, 0.9196], ["O", 0.1959, 0.2961, 0.5946], ["O", 0.5745, 0.7998, 0.4739], ["O", 0.2354, 0.4368, 0.3824], ["O", 0.0623, 0.1896, 0.7798], ["O", 0.7339, 0.3376, 0.1089], ["O", 0.356, 0.1338, 0.1019], ["Sc", 0.6981, 0.816, 0.8408], ["O", 0.5743, 0.9062, 0.134], ["Sc", 0.9807, 0.7266, 0.4929], ["O", 0.0754, 0.9691, 0.2837], ["O", 0.6502, 0.7008, 0.065], ["O", 0.3374, 0.4465, 0.8727], ["O", 0.0997, 0.5736, 0.4999], ["O", 0.8631, 0.5375, 0.1798], ["O", 0.0483, 0.6099, 0.2549], ["Sc", 0.6912, 0.6961, 0.3619], ["O", 0.8827, 0.2853, 0.9583], ["O", 0.7617, 0.6611, 0.8169], ["O", 0.5596, 0.1465, 0.1468], ["Sc", 0.6239, 0.0341, 0.0093], ["P", 0.5878, 0.7314, 0.5836], ["Sc", 0.696, 0.5274, 0.1206], ["P", 0.7668, 0.1755, 0.6595], ["O", 0.9663, 0.4392, 0.3513], ["O", 0.8053, 0.0469, 0.6303], ["Sc", 0.0395, 0.1362, 0.2471], ["O", 0.2004, 0.0556, 0.6765], ["Sc", 0.9768, 0.3431, 0.8195], ["Sc", 0.0923, 0.3765, 0.4566], ["Sc", 0.192, 0.6073, 0.3453], ["P", 0.8891, 0.94, 0.667], ["P", 0.4447, 0.149, 0.2083], ["O", 0.3728, 0.4187, 0.5952], ["O", 0.4207, 0.2636, 0.2674], ["O", 0.1429, 0.1736, 0.1087], ["O", 0.2306, 0.5308, 0.0343], ["P", 0.572, 0.0734, 0.7734], ["O", 0.0008, 0.992, 0.7199], ["O", 0.3944, 0.6851, 0.8749], ["Sc", 0.3371, 0.0652, 0.7903], ["P", 0.0847, 0.5626, 0.6371], ["O", 0.5137, 0.4938, 0.0508], ["O", 0.384, 0.7933, 0.0517], ["O", 0.0037, 0.6669, 0.6559], ["P", 0.2356, 0.4276, 0.9522], ["P", 0.6692, 0.2724, 0.4412], ["O", 0.1993, 0.5762, 0.6968], ["P", 0.416, 0.6364, 0.3363], ["O", 0.6711, 0.0067, 0.8294], ["O", 0.3408, 0.5944, 0.2309], ["P", 0.7654, 0.2614, 0.0013], ["O", 0.5177, 0.4765, 0.76], ["O", 0.4883, 0.6492, 0.6195], ["O", 0.3618, 0.2368, 0.7244], ["O", 0.6667, 0.269, 0.9144], ["Sc", 0.5512, 0.406, 0.9085], ["Sc", 0.4174, 0.8735, 0.2131], ["O", 0.424, 0.0397, 0.2764], ["O", 0.2278, 0.9666, 0.4349], ["O", 0.6333, 0.1601, 0.3849], ["O", 0.6809, 0.6363, 0.5479], ["O", 0.3631, 0.2238, 0.5042], ["O", 0.1125, 0.7873, 0.4003], ["Sc", 0.3939, 0.3766, 0.4023], ["P", 0.936, 0.5523, 0.2859], ["O", 0.638, 0.1693, 0.6972], ["O", 0.0321, 0.4423, 0.6493], ["O", 0.6197, 0.8046, 0.6868], ["O", 0.4919, 0.7298, 0.2834], ["O", 0.7608, 0.2404, 0.5432], ["Sc", 0.7328, 0.2019, 0.2334], ["O", 0.3312, 0.9011, 0.8647], ["P", 0.1673, 0.8947, 0.3423], ["P", 0.7776, 0.5303, 0.824], ["O", 0.7033, 0.4929, 0.9274], ["P", 0.3255, 0.2956, 0.6144], ["O", 0.9007, 0.497, 0.8458], ["P", 0.2476, 0.1878, 0.0393], ["O", 0.2534, 0.8478, 0.254], ["O", 0.8414, 0.8726, 0.7619], ["O", 0.8761, 0.641, 0.3773], ["O", 0.7362, 0.4681, 0.7133], ["Sc", 0.3715, 0.5642, 0.7322], ["O", 0.1227, 0.2204, 0.3732], ["O", 0.6577, 0.5687, 0.2725], ["Sc", 0.5998, 0.4906, 0.6129], ["O", 0.577, 0.3445, 0.5026], ["O", 0.7395, 0.8881, 0.0186], ["O", 0.3301, 0.6852, 0.4215], ["O", 0.4771, 0.5309, 0.3892], ["O", 0.5328, 0.8521, 0.9093], ["O", 0.2475, 0.1324, 0.9228], ["O", 0.7594, 0.1346, 0.0514], ["P", 0.6797, 0.8189, 0.1159], ["O", 0.4857, 0.0198, 0.6947], ["O", 0.8443, 0.2353, 0.7382], ["P", 0.0759, 0.1017, 0.6863], ["O", 0.5039, 0.119, 0.8791], ["O", 0.1265, 0.3935, 0.8964], ["O", 0.0399, 0.1333, 0.5647], ["Sc", 0.2044, 0.1287, 0.4901], ["O", 0.8826, 0.153, 0.26], ["O", 0.2795, 0.3203, 0.033], ["Sc", 0.3859, 0.6016, 0.0557], ["O", 0.7396, 0.8101, 0.2317]]}, "run_times": ["r²SCAN and HSE06 on the channel's crystal in our DFT code (4 atoms): 11 s on 16 vCPUs (Intel Xeon).", "melt, quench and vibrations of the glass with PET-MAD, 6 runs (108 atoms): 1,776 to 3,409 s each on 4 vCPUs (AMD EPYC).", "r²SCAN relaxation of the glass in our DFT code, 6 runs (108 atoms): 344 to 529 s each on 16 vCPUs (AMD EPYC, Intel Xeon).", "levels of the glass in our DFT code, once with HSE06 and twice with dielectric-dependent PBE0, 6 runs (108 atoms): 253 to 721 s each on 16 vCPUs (AMD EPYC, Intel Xeon).", "melt and quench of the insulator on the channel with PET-MAD, 10 runs (291 atoms): 1,222 to 1,994 s each on 16 vCPUs (AMD EPYC).", "r²SCAN relaxation of the stack in our DFT code, 10 runs (381 atoms): 354 to 1,267 s each on 16 vCPUs (AMD EPYC, Intel Xeon)."]}